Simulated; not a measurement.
{"formula": "Ag2CuPSe4", "space_group": "I-4", "property": "surface energy and band edges", "of": {"face": "(1 0 1)", "terminations": ["Se, with Cu at 0.39 Å beneath it as cut", "Ag, with Se at 0.73 Å beneath it as cut"]}, "method": {"name": "r²SCAN on a slab", "program": "dft"}, "notes": ["The cut breaks 8.3 Ag–Se (2.63 to 2.70 Å) and 2.8 Cu–Se (2.39 Å) bonds per nm², for the two new faces together.", "The slab's two sides differ, so its energy and stress are their means, and any pair of numbers is in the order of the terminations.", "The slab is bare and stoichiometric. A learned potential (PET-OMat) chose its cut.", "The remaining notes are on the crystal's structure and ground state.", "r²SCAN puts Cu's and Ag's filled d levels too high, so such a compound's gap is typically 0.6 to 1.1 eV too narrow, and can close."], "caution": "Some of these results are doubtful; see the notes after them.", "values": {"mean_surface_energy_J_per_m2": null, "ionisation_energy_eV": null, "electron_affinity_eV": null}, "structure": {"cell": {"a": 5.94, "c": 10.575}, "sites": [["Ag", "2a", 0, 0, 0], ["Ag", "2c", 0, 0.5, 0.25], ["Cu", "2b", 0, 0, 0.5], ["P", "2d", 0, 0.5, 0.75], ["Se", "8g", 0.202, 0.2648, 0.6273]], "relaxed_in": "r²SCAN", "starting_structure": "a calculated one from the Alexandria database", "slab": {"atoms": 32, "thickness_A": 20.7, "surface_cell": {"a": 5.94, "b": 6.75, "gamma": 116.1}}}, "ground_state": {"method": "r²SCAN", "program": "dft", "energy_above_hull_meV_per_atom": 13, "magnetic_order": "none"}, "notes_on_the_results": {"notes": ["As cut, the slab seems to have an electric field inside, from a polar cut or from charge that passes between its sides, and it wasn't relaxed. Another termination of this face needn't have one. Such a field tilts a slab's levels, and makes its energy depend on its thickness. So its figures are unreliable, and none is given as a value."], "on_the_method": {"known_error": "None applies, since it gives no value."}}, "run_times": {"this_property": ["The learned potential PET-OMat, first guess at the structure, which DFT may not use (8 atoms): 12 s on 4 vCPUs (AMD EPYC).", "The learned potential PET-OMat, screening and relaxations of candidate slabs, 3 runs (at most 128 atoms): from 69 s (1 face) to 5.9 min (14 faces) on 16 vCPUs, summing to 8.7 min.", "r²SCAN single point, 15 runs: from 23 s (24 atoms, 25 k-points, cell with vacuum) to 3.2 min (40 atoms, 64 k-points, cell with vacuum) on 16 vCPUs, summing to 23 min.", "r²SCAN single point, 6 runs: from 44 s (8 atoms, 175 k-points) to 77 s (24 atoms, 9 k-points, cell with vacuum) on 4 vCPUs (Intel Xeon), summing to 6.3 min.", "r²SCAN relaxation in a fixed cell, 7 runs (cell with vacuum): from 37 s (32 atoms, 16 k-points, 5 steps) to 3.7 min (40 atoms, 36 k-points, 6 steps) on 16 vCPUs, summing to 13 min.", "r²SCAN single point with band energies (32 atoms, 25 k-points, bands at 38 k-points, cell with vacuum): 85 s on 16 vCPUs (Intel Xeon).", "r²SCAN single point with band energies, 2 runs (8 atoms, bands at 1 k-point): 12 s (75 k-points) and 17 s (5×5×5 k-mesh) on 4 vCPUs (Intel Xeon).", "HSE06 single point with band energies (8 atoms, 75 k-points, bands at 2 k-points): 37 s on 16 vCPUs (Intel Xeon).", "HSE06 single point, 2 runs (24 atoms, 9 k-points, cell with vacuum): 1.9 to 2.2 min each on 16 vCPUs (Intel Xeon).", "Together these used 14 vCPU-hours.", "These runs were for 5 cuts of its faces together."]}}